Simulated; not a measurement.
{"formula": "SrNpO3", "space_group": "Imma", "property": "orbital make-up of the electronic states", "method": {"name": "r²SCAN+U (U = 1 eV on Np), with Löwdin's projections of the states", "program": "dft", "known_error": "We haven't tested it with a U on an f shell, and without a U another choice of orbitals often changes a share by 10 to 60% of itself, and typically moves a centre by 0.1 eV, or by 0.3 for an early metal's d and 0.7 for a metal's p."}, "notes": ["The DFT code projects the states on free atoms' orbitals, made orthogonal by Löwdin's method, and our own script averages over energy, so counts and shares are approximate.", "A shell's centre is the mean energy of the middle 80% of its filled states, over all its element's atoms, and its marks are the means around their 10% and 90% points. Its count includes its share of the bonds, so a formally empty shell has one too.", "What a shell has below the lowest energy that is counted, as in the 2s bands of N, O and F, is left out, so its count can be short.", "Energies are from the valence-band top, and states are counted down to −12 eV. A shell may have gaps between its marks, so its centre is a mean and needn't be a level. Weight in a distant band can pull a mark far out, and the centre too.", "The U lowers the filled states of the shell that it acts on and raises the empty ones, so these figures depend on its size.", "In reality the 5f states of Np are much changed by spin–orbit coupling and by correlation, which are left out, so their figures are only a rough guide.", "The shares of the highest filled and the lowest empty state are means over any states that are degenerate with them. Those within 0.3 eV can differ, since a flatter band nearby can outweigh that state.", "The rest of the states lies in shells that aren't named, such as most elements' outer s, or in no orbital, as between the atoms. Most metals' empty p shells aren't projected on, so their neighbours' counts and shares take in part of that weight.", "The empty d shell of Sr is projected on for the shares, and not for the counts.", "The d shells of Sr and Np are wide enough to take in part of the neighbours' states, so their weight in the filled states can be too high.", "The remaining notes are on the crystal's structure and ground state.", "The ground state's moments on neptunium are the spins alone, without the orbital moments that spin–orbit coupling brings. The real moments on neptunium, and their order, may be quite different, or they may vanish.", "With spin–orbit coupling a gap in r²SCAN+U is usually too narrow, so it needn't be nearer the real one than the gap without.", "r²SCAN+U can choose the wrong magnetic order, or give one to a crystal that really has none."], "caution": "The crystal's structure or ground state is in some doubt; see the notes after the results.", "values": {"filled_shells": {"Np 6d": {"electrons_per_atom": 1.5, "centre_eV": -3.93, "lower_mark_eV": -4.7, "upper_mark_eV": -2.7}, "Np 5f": {"electrons_per_atom": 3.8, "centre_eV": -0.85, "lower_mark_eV": -3.2, "upper_mark_eV": -0.1}, "O 2p": {"electrons_per_atom": 4.9, "centre_eV": -3.11, "lower_mark_eV": -4.4, "upper_mark_eV": -2.0}}, "shares_within_0.3_eV_of_the_valence_band_top_percent": {"Np 5f": 84, "O 2p": 13, "Sr 4d": 1, "Np 6d": 1, "the rest": 1}, "shares_within_0.3_eV_of_the_conduction_band_bottom_percent": {"Np 5f": 87, "Sr 4d": 5, "O 2p": 5, "Np 6d": 2, "the rest": 2}, "shares_of_the_highest_filled_state_percent": {"Np 5f": 78, "O 2p": 20, "the rest": 1}, "shares_of_the_lowest_empty_state_percent": {"Np 5f": 88, "Sr 4d": 9, "O 2p": 2, "the rest": 1}}, "structure": {"cell": {"a": 6.13, "b": 8.607, "c": 6.106}, "sites": [["Sr", "4e", 0, 0.25, 0.4763], ["Np", "4a", 0, 0, 0], ["O", "4e", 0, 0.25, 0.8846], ["O", "8g", 0.25, 0.0667, 0.25]], "relaxed_in": "r²SCAN+U (U = 1 eV on Np)", "starting_structure": "a calculated one, made by putting other elements into a structure from the Materials Project or the Crystallography Open Database and relaxing it with the learned potential PET-OMat"}, "ground_state": {"method": "r²SCAN+U", "program": "dft", "energy_above_hull_meV_per_atom": 26, "magnetic_order": "antiferromagnetic"}, "notes_on_the_results": {"notes": ["The remaining notes are on the crystal's structure and ground state.", "Another structure of this formula, one from OQMD in space group Pnma, lies 20 meV per atom below the crystal.", "The electrons with a U may settle in several states, and this is the lowest that a search found in this cell."]}, "run_times": {"this_property": ["r²SCAN+U single point with density of states, 2 runs (10 atoms, 6×6×6 k-mesh, 13×13×13 k-mesh for the density of states, spin-polarised): 1.8 to 2.3 min each on 16 vCPUs (Intel Xeon).", "Of these, the runs added for the analysis of the shells (methods run: r²SCAN+U) used 37 vCPU-minutes.", "Of these, the runs added for the analysis of the band edges (methods run: r²SCAN+U) used 28 vCPU-minutes.", "A calculation may also rest on runs that weren't added for it."]}}